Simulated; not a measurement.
{"formula": "MgFeRh2", "space_group": "P4/mmm", "property": "electric field gradients and quadrupole couplings", "method": {"name": "r²SCAN", "program": "dft", "known_error": "In our tests on 74 crystals, none a known magnet or with a U, 83 quadrupole couplings lay typically 10% from the measured ones, but small ones can be far off, and in four salts with nearly degenerate d orbitals Fe's Mössbauer splittings were mostly 1.6 to 3 times too large."}, "notes": ["The gradients are for atoms at rest. Vzz is the tensor's principal value of largest size. A coupling is the size of eQVzz/h, for the isotope's tabulated quadrupole moment Q (Stone, IAEA, INDC(NDS)-0833, 2021).", "The gradients are those of the magnetic state, whose order, uneven filling of the orbitals or slight distortion can give a site a gradient or an asymmetry that the structure's symmetry forbids. Where it makes a site's atoms differ, the largest is given. An NQR line leaves out the hyperfine field of that order, which would split it.", "The remaining notes are on the crystal's structure and ground state.", "r²SCAN can give a metal moments that are too large, or that the real one lacks, and can choose the wrong order."], "caution": "Some of these results are doubtful; see the notes after them.", "values": {"sites": {"Mg": {"Vzz_1e21_V_per_m2": 0.08, "asymmetry": 0.0, "Vzz_axis": "along c", "isotope": "25Mg", "quadrupole_coupling_size_MHz": 0.382, "highest_NQR_line_MHz": 0.115}, "Fe": {"Vzz_1e21_V_per_m2": 0.82, "asymmetry": 0.0}, "Rh": {"Vzz_1e21_V_per_m2": -0.45, "asymmetry": 0.0}}}, "structure": {"cell": {"a": 3.023, "c": 6.15}, "sites": [["Mg", "1a", 0, 0, 0], ["Fe", "1b", 0, 0, 0.5], ["Rh", "2h", 0.5, 0.5, 0.2662]], "relaxed_in": "r²SCAN", "starting_structure": "a calculated one from the Open Quantum Materials Database"}, "ground_state": {"method": "r²SCAN", "program": "dft", "energy_above_hull_meV_per_atom": 0, "magnetic_order": "ferromagnetic"}, "notes_on_the_results": {"notes": ["At Fe and Rh, a coarser mesh of k-points may change the gradient by up to a quarter, or by 0.04 × 10²¹ V/m² where it is small."]}, "run_times": {"this_property": ["r²SCAN single point with electric field gradients, 2 runs (4 atoms, spin-polarised): 35 s (7,056 k-points) and 73 s (17,496 k-points) on 16 vCPUs (AMD EPYC)."]}}